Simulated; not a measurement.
{"formula": "Pb", "space_group": "Fm-3m", "property": "the elastic constants, and the bulk, shear and Young's moduli", "method": {"name": "small strains, starting from the crystal as relaxed in r²SCAN", "program": "VASP 6.6.1", "run_in": "r²SCAN", "as_run": ["VASP strained the relaxed crystal, in r²SCAN."], "in_general": "The cell is strained slightly along each independent direction, its atoms are relaxed, and the elastic constants are read from the stresses, in the ground state's own method and magnetic order. The moduli are Hill's means for a dense polycrystal at 0 K. They say how a perfect crystal gives at first, and nothing of when it yields or breaks. Our DFT code, VASP or ABINIT gives the forces and stresses, and our own scripts fit the constants to them. Outside our DFT code they also relax the atoms, and they correct VASP's stress for its cutoff."}, "notes": ["VASP strained the relaxed crystal, in r²SCAN."], "caution": "Some of these results are doubtful; see the notes after them.", "structure": {"cell": {"a": 4.995}, "sites": [["Pb", "4a", 0, 0, 0]], "relaxed_in": "r²SCAN", "starting_structure": "a measured one from the Crystallography Open Database"}, "values": {"bulk_modulus_in_GPa": 45, "shear_modulus_in_GPa": 11, "Young's_modulus_in_GPa": 30}, "notes_on_the_results": {"notes": ["Elastic constants in GPa (atoms relaxed under strains of about 2%): C₁₁ = 51.9, C₁₂ = 41.2, C₄₄ = 17.4.", "A polycrystal, by Hill's mean: bulk modulus 44.8 GPa, shear modulus 10.9 GPa, Young's modulus 30.2 GPa, Poisson's ratio 0.39. The crystal is so anisotropic that the mean is only a rough guide, since Reuss's and Voigt's bounds put the shear modulus between 9.2 and 12.6 GPa."]}, "run_times": {"this_calculation": ["The learned potential PET-OMat, finite-difference Hessian to precondition DFT's relaxation, 2 runs (1 atom): 1 s each on 4 vCPUs (AMD EPYC).", "VASP, r²SCAN relaxation in a fixed cell for the elastic constants, 2 runs (1 atom, 23×23×23 k-mesh, 1 step): 83 s to 2.8 min each on 16 vCPUs (AMD EPYC).", "Together these used 68 vCPU-minutes."]}}